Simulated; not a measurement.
{"formula": "NaCl", "space_group": "Fm-3m", "property": "relaxed structure and ground state", "method": {"name": "PBE0", "program": "dft", "in_general": "The crystal is relaxed with density functional theory in a plane-wave PAW code, using PBE0, a hybrid functional with a quarter of exact exchange, with spin. DFT starts from a learned potential's guess (PET-MAD or PET-OMat) where that lies near the starting structure, and from the starting structure too where the guess goes far. A few collinear magnetic orders are tried wherever a moment survives, and the relaxation keeps the starting symmetry unless such an order lowers it. All this is at 0 K, for perfectly ordered crystals, without zero-point energy, spin–orbit coupling, a Hubbard U or long-range dispersion forces. Here r²SCAN relaxes each crystal first and searches its magnetic orders. PBE0 then relaxes it again on a coarser k-mesh, and its energy is corrected to the usual mesh by the change that r²SCAN shows between the two. In HSE06, where we tested it, that leaves an error of about 2 meV per atom in an insulator, and up to 20 in a metal. Where both functionals give a crystal no moments and a gap of over 0.15 eV, and r²SCAN shows that the coarser mesh displaces its structure, that is corrected in the same way."}, "values": {"volume_Å3_per_atom": 22.54, "density_g_per_cm3": 2.15, "formation_energy_eV_per_atom": -1.953, "band_gap_eV": 7.18, "least_direct_gap_eV": 7.18, "magnetic_order": "none"}, "structure": {"cell": {"a": 5.649}, "sites": [["Na", "4a", 0, 0, 0], ["Cl", "4b", 0.5, 0.5, 0.5]], "relaxed_in": "PBE0", "starting_structure": "a measured one from the Crystallography Open Database", "before_relaxation": {"space_group": "Fm-3m", "cell": {"a": 5.639}, "sites": [["Na", "4a", 0, 0, 0], ["Cl", "4b", 0.5, 0.5, 0.5]]}}, "measured": ["Measured at 295 K: a = 5.639 Å (Jürgens et al., Inorganic Chemistry, 2000; COD 4300180). The relaxed volume is 0.5% larger."], "notes_on_the_results": {"notes": ["Relaxed NaCl: space group Fm-3m, 2 atoms in the primitive cell, 22.54 Å³ per atom, 2.15 g/cm³", "Neighbours: Na has 6 Cl at 2.82 Å [NaCl₆ octahedron]. Cl has 6 Na at 2.82 Å. The shortest Na–Na distance is 3.99 Å.", "Formation energy: −1.953 eV per atom, from bcc Na (space group Im-3m) and Cl₂ molecules.", "Magnetism: no moments.", "r²SCAN had relaxed the crystal to 22.02 Å³ per atom.", "Band gap (PBE0): 7.18 eV, direct, at Γ. On this structure r²SCAN's gap is 5.88 eV, and direct."]}, "run_times": {"this_calculation": ["r²SCAN single point, 4 runs (2 atoms): from 1 s (1,024 k-points) to 2 s (4×4×4 k-mesh) on 4 vCPUs (Intel Xeon), summing to 6 s.", "r²SCAN relaxation (2 atoms, 6×6×6 k-mesh, 3 steps): 4 s on 4 vCPUs (Intel Xeon).", "PBE0 relaxation (2 atoms, 4×4×4 k-mesh, 4 steps): 12 s on 16 vCPUs (Intel Xeon).", "r²SCAN single point with band energies, 2 runs (2 atoms, 6×6×6 k-mesh): 1 s (bands at 68 k-points) and 1 s (bands at 2 k-points) on 4 vCPUs (Intel Xeon).", "PBE0 single point (2 atoms, 5×5×5 k-mesh): 2 s on 16 vCPUs (Intel Xeon).", "Together these used 4.5 vCPU-minutes."]}}